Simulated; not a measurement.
{"material": "amorphous Hf₀.₉Ti₀.₁O₂ on Ga₂AsSb", "family": "amorphous insulators on silicon, germanium and other cubic channels", "design": {"channel": "Ga2AsSb", "host": "Hf", "guest": "Ti", "share": 0.1, "nitrogen": 0}, "what": "one cell of amorphous Hf₀.₉Ti₀.₁O₂", "formula": "Hf30Ti3O66", "method": "Quenched from the melt with the learned potential PET-MAD, which also gave the vibrations, and relaxed with its cell in r²SCAN (our DFT code). The gap with vibrations is from one snapshot, so its difference from the gap at rest is noisy. A gap is at Γ. It passes over one filled level for every 20 anions, and up to as many empty ones that are spread over fewer than ten atoms. The optical permittivity is from r²SCAN in VASP.", "check_against_measurements": {"summary": "This method failed its check, against internal photoemission from one group on 12 channels and photoemission from seven groups on silicon. Between channels, a change in the insulator's conduction edge over the channel's valence edge was 0.68 eV off (root mean square), where 0.5 was allowed and predicting no change gives 0.70. A change of insulator was 0.69 eV off for electrons, against 0.64, and 0.87 for holes, against 0.92. Without silica, both were about twice as far off as predicting no change. Against internal photoemission, the conduction edges of insulators other than silica lay 0.5 eV too low on silicon, on average, and 0.5 eV too high on germanium. Barriers for holes were 0.7 eV too high on average, and Al₂O₃'s and HfO₂'s on silicon 0.9 to 2.3 eV too high. Nine of the alloy channels weren't compared, SiGe among them. The channel's gap, which the barrier for electrons subtracts, is unchecked, as are the density, the permittivity and the bonds.", "properties": {}}, "caveats": ["By our own rule, a cell is partly crystallised if its cations' strongest Bragg peak is over half a perfect crystal's. Glassy ones have 0.15 to 0.4 of it, and some lie between.", "The hybrid's gaps of these glasses can miss those of real films by about 2 eV either way. Silica's is 9.9 eV against a measured 8.9 (Afanas'ev and Stesmans, 2000)."], "quench_ps": 14.1, "partly_crystallised": false, "density_g_cm3": 8.741, "optical_permittivity_zz": 4.248, "gap_ev": {"r2scan": 3.97, "hse06": 5.218, "dielectric_dependent_pbe0": 5.845, "dielectric_dependent_pbe0_with_vibrations": 5.8}, "cations": {"Hf": {"anions_around": 6.5, "median_bond_angstrom": 2.112}, "Ti": {"anions_around": 5.333, "median_bond_angstrom": 1.915}}, "largest_force_left_ev_angstrom": 0.033, "structure_from_learned_potential": {"lattice_angstrom": [[10.759, 0.0, 0.0], [0.0, 10.759, 0.0], [0.0, 0.0, 10.759]], "sites_fractional": [["O", 0.2917, 0.0942, 0.3872], ["Hf", 0.1824, 0.9607, 0.4836], ["Hf", 0.1414, 0.3371, 0.9654], ["O", 0.0772, 0.7824, 0.5064], ["O", 0.0377, 0.0753, 0.5328], ["O", 0.5001, 0.2883, 0.8597], ["O", 0.6527, 0.4979, 0.1372], ["Hf", 0.5937, 0.4504, 0.7824], ["O", 0.9349, 0.9527, 0.7103], ["O", 0.3349, 0.7111, 0.7175], ["Hf", 0.0545, 0.607, 0.4408], ["O", 0.6343, 0.6808, 0.444], ["O", 0.417, 0.0773, 0.8233], ["O", 0.2541, 0.6322, 0.0687], ["O", 0.0824, 0.6953, 0.7934], ["Hf", 0.7959, 0.4506, 0.028], ["O", 0.8188, 0.0991, 0.2305], ["O", 0.2163, 0.478, 0.8785], ["Hf", 0.4769, 0.3874, 0.0657], ["O", 0.5293, 0.7171, 0.2321], ["O", 0.832, 0.2263, 0.4559], ["Hf", 0.5898, 0.5369, 0.3164], ["O", 0.8047, 0.7715, 0.9638], ["O", 0.046, 0.2255, 0.3355], ["Hf", 0.6793, 0.8356, 0.3484], ["O", 0.2379, 0.123, 0.6182], ["O", 0.2528, 0.3433, 0.3897], ["O", 0.4498, 0.4212, 0.6639], ["Hf", 0.904, 0.1605, 0.0478], ["O", 0.6023, 0.1499, 0.3761], ["Hf", 0.3244, 0.6245, 0.8932], ["Ti", 0.86, 0.832, 0.1104], ["O", 0.4055, 0.6254, 0.4306], ["O", 0.4699, 0.5189, 0.9245], ["O", 0.3542, 0.876, 0.4995], ["O", 0.9497, 0.9747, 0.077], ["O", 0.5697, 0.2622, 0.1492], ["Hf", 0.7664, 0.9415, 0.6609], ["O", 0.0126, 0.4251, 0.4839], ["O", 0.3085, 0.8366, 0.183], ["O", 0.4965, 0.0398, 0.0363], ["Hf", 0.3648, 0.238, 0.7166], ["Hf", 0.3406, 0.457, 0.511], ["O", 0.4763, 0.7651, 0.9608], ["O", 0.634, 0.9288, 0.8073], ["Hf", 0.4607, 0.043, 0.4563], ["Hf", 0.9025, 0.3667, 0.3351], ["O", 0.9538, 0.3372, 0.9437], ["Hf", 0.9034, 0.6435, 0.8226], ["Ti", 0.1714, 0.7422, 0.6621], ["O", 0.422, 0.4921, 0.2101], ["Hf", 0.1194, 0.2606, 0.523], ["O", 0.7187, 0.3374, 0.9007], ["O", 0.584, 0.8995, 0.5395], ["Hf", 0.1358, 0.945, 0.1302], ["O", 0.2179, 0.1994, 0.8565], ["O", 0.2871, 0.0694, 0.151], ["O", 0.8303, 0.7679, 0.2677], ["O", 0.9451, 0.1275, 0.8695], ["O", 0.1968, 0.5853, 0.5573], ["Hf", 0.0734, 0.5877, 0.1376], ["Hf", 0.2157, 0.229, 0.2318], ["O", 0.2041, 0.971, 0.9501], ["Hf", 0.6055, 0.1125, 0.865], ["O", 0.7334, 0.4311, 0.3824], ["Hf", 0.4822, 0.7405, 0.5661], ["O", 0.8572, 0.3252, 0.1559], ["Hf", 0.6476, 0.2904, 0.494], ["Hf", 0.8632, 0.2959, 0.7675], ["O", 0.7068, 0.3653, 0.6574], ["Hf", 0.6352, 0.098, 0.1877], ["Hf", 0.9181, 0.0674, 0.3838], ["Hf", 0.0749, 0.0662, 0.7437], ["O", 0.7873, 0.7565, 0.7198], ["O", 0.0765, 0.9703, 0.3153], ["O", 0.8009, 0.9424, 0.4615], ["O", 0.9408, 0.5718, 0.0055], ["Hf", 0.6397, 0.7481, 0.8581], ["O", 0.9541, 0.5448, 0.2815], ["O", 0.0191, 0.246, 0.6825], ["Hf", 0.3423, 0.661, 0.241], ["O", 0.0405, 0.7742, 0.1241], ["O", 0.4938, 0.1816, 0.5848], ["O", 0.1743, 0.6246, 0.3055], ["O", 0.7163, 0.5712, 0.8842], ["Hf", 0.4834, 0.8705, 0.1166], ["O", 0.9077, 0.4811, 0.7481], ["O", 0.6822, 0.8983, 0.1464], ["O", 0.7221, 0.1125, 0.01], ["O", 0.319, 0.2819, 0.0623], ["O", 0.1754, 0.9105, 0.6766], ["O", 0.09, 0.1702, 0.0951], ["O", 0.5103, 0.4044, 0.4269], ["Ti", 0.3176, 0.0934, 0.9703], ["O", 0.238, 0.3547, 0.6322], ["O", 0.5261, 0.9582, 0.2933], ["O", 0.1335, 0.4051, 0.1428], ["O", 0.5623, 0.6491, 0.7135], ["O", 0.7334, 0.1283, 0.7222]]}, "structure_after_r2scan": {"lattice_angstrom": [[10.733, 0.092, -0.001], [0.092, 10.958, 0.073], [-0.001, 0.073, 10.587]], "sites_fractional": [["O", 0.2883, 0.0936, 0.3886], ["Hf", 0.18, 0.9547, 0.4797], ["Hf", 0.1384, 0.3423, 0.9686], ["O", 0.0769, 0.7805, 0.503], ["O", 0.0409, 0.0714, 0.5333], ["O", 0.5025, 0.2855, 0.8613], ["O", 0.6537, 0.4972, 0.1401], ["Hf", 0.5949, 0.4515, 0.7815], ["O", 0.9383, 0.9527, 0.7205], ["O", 0.3352, 0.7099, 0.7161], ["Hf", 0.0519, 0.6054, 0.442], ["O", 0.6367, 0.6824, 0.4441], ["O", 0.4144, 0.0777, 0.8234], ["O", 0.2532, 0.6346, 0.066], ["O", 0.0827, 0.6945, 0.7948], ["Hf", 0.7971, 0.4521, 0.0291], ["O", 0.8179, 0.0961, 0.2292], ["O", 0.2223, 0.477, 0.8807], ["Hf", 0.4736, 0.3835, 0.0687], ["O", 0.5284, 0.7194, 0.2316], ["O", 0.8311, 0.2267, 0.454], ["Hf", 0.5907, 0.5381, 0.318], ["O", 0.8045, 0.7685, 0.9663], ["O", 0.0452, 0.2245, 0.3379], ["Hf", 0.6812, 0.8369, 0.3509], ["O", 0.2393, 0.1238, 0.6275], ["O", 0.2569, 0.3385, 0.3859], ["O", 0.4487, 0.4225, 0.6642], ["Hf", 0.9031, 0.1628, 0.0496], ["O", 0.6017, 0.1449, 0.3795], ["Hf", 0.328, 0.6212, 0.8923], ["Ti", 0.8584, 0.8374, 0.1095], ["O", 0.4078, 0.6227, 0.4306], ["O", 0.4739, 0.5157, 0.9269], ["O", 0.3531, 0.8729, 0.4935], ["O", 0.9488, 0.9769, 0.0717], ["O", 0.5698, 0.2628, 0.1564], ["Hf", 0.7716, 0.9422, 0.6649], ["O", 0.0194, 0.4235, 0.4816], ["O", 0.306, 0.8348, 0.1763], ["O", 0.4965, 0.0403, 0.0377], ["Hf", 0.3657, 0.2421, 0.7187], ["Hf", 0.3385, 0.4549, 0.5071], ["O", 0.4779, 0.7643, 0.9606], ["O", 0.6369, 0.9272, 0.8113], ["Hf", 0.4618, 0.0404, 0.4609], ["Hf", 0.9046, 0.3698, 0.3373], ["O", 0.952, 0.3388, 0.942], ["Hf", 0.9044, 0.6392, 0.8196], ["Ti", 0.171, 0.741, 0.6609], ["O", 0.4224, 0.4962, 0.2085], ["Hf", 0.1245, 0.255, 0.5246], ["O", 0.7197, 0.3454, 0.9014], ["O", 0.5818, 0.898, 0.5423], ["Hf", 0.1325, 0.9403, 0.1239], ["O", 0.2209, 0.2096, 0.86], ["O", 0.283, 0.0617, 0.1464], ["O", 0.8344, 0.7735, 0.2719], ["O", 0.9435, 0.1329, 0.8693], ["O", 0.1969, 0.5848, 0.5577], ["Hf", 0.0733, 0.5899, 0.1374], ["Hf", 0.2153, 0.2201, 0.236], ["O", 0.1887, 0.9865, 0.9364], ["Hf", 0.6041, 0.1075, 0.8631], ["O", 0.7343, 0.4315, 0.3863], ["Hf", 0.4819, 0.739, 0.564], ["O", 0.8564, 0.324, 0.1587], ["Hf", 0.6464, 0.2876, 0.4926], ["Hf", 0.8645, 0.2977, 0.7654], ["O", 0.7058, 0.3625, 0.656], ["Hf", 0.6328, 0.0974, 0.1876], ["Hf", 0.9166, 0.07, 0.3861], ["Hf", 0.0797, 0.0625, 0.7521], ["O", 0.7893, 0.7573, 0.7176], ["O", 0.0748, 0.9719, 0.3089], ["O", 0.8014, 0.9455, 0.4645], ["O", 0.9437, 0.5685, 0.0022], ["Hf", 0.6415, 0.7465, 0.8572], ["O", 0.9511, 0.5475, 0.2809], ["O", 0.0193, 0.2422, 0.6811], ["Hf", 0.3425, 0.6614, 0.2394], ["O", 0.0387, 0.7752, 0.1188], ["O", 0.4924, 0.1816, 0.5857], ["O", 0.174, 0.6249, 0.3063], ["O", 0.7193, 0.5729, 0.8832], ["Hf", 0.4825, 0.8711, 0.1159], ["O", 0.9085, 0.482, 0.7413], ["O", 0.6821, 0.8994, 0.1468], ["O", 0.7198, 0.1188, 0.0084], ["O", 0.3183, 0.2795, 0.0698], ["O", 0.1758, 0.9067, 0.6734], ["O", 0.0883, 0.1778, 0.0951], ["O", 0.5108, 0.404, 0.4254], ["Ti", 0.3133, 0.0979, 0.9689], ["O", 0.2378, 0.3545, 0.6305], ["O", 0.5244, 0.9589, 0.2943], ["O", 0.1306, 0.4106, 0.1437], ["O", 0.5634, 0.648, 0.7132], ["O", 0.7318, 0.1262, 0.7194]]}, "run_times": ["r²SCAN and HSE06 on the channel's crystal in our DFT code (8 atoms): 91 s on 16 vCPUs (AMD EPYC).", "melt, quench and vibrations of the glass with PET-MAD, 6 runs (99 atoms): 1,401 to 1,451 s each on 4 vCPUs (AMD EPYC).", "r²SCAN relaxation of the glass in our DFT code, 6 runs (99 atoms): 182 to 562 s each on 16 vCPUs (AMD EPYC).", "levels of the glass in our DFT code, once with HSE06 and twice with dielectric-dependent PBE0, 6 runs (99 atoms): 435 to 839 s each on 16 vCPUs (AMD EPYC, Intel Xeon).", "melt and quench of the insulator on the channel with PET-MAD, 10 runs (241 atoms): 654 to 1,699 s each on 16 vCPUs (AMD EPYC, Intel Xeon).", "r²SCAN relaxation of the stack in our DFT code, 10 runs (241 atoms): 310 to 653 s each on 16 vCPUs (AMD EPYC, Intel Xeon)."]}